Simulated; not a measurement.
{"material": "amorphous Si₀.₈Ti₀.₂O₂ on GaN", "family": "amorphous insulators on GaN and silicon carbide", "design": {"channel": "GaN", "host": "Si", "guest": "Ti", "share": 0.2, "nitrogen": 0}, "what": "one cell of amorphous Si₀.₈Ti₀.₂O₂", "formula": "Ti8O80Si32", "method": "Quenched from the melt with the learned potential PET-MAD, which also gave the vibrations, and relaxed with its cell in r²SCAN (our DFT code). The gap with vibrations is from one snapshot, so its difference from the gap at rest is noisy. A gap is at Γ. It passes over one filled level for every 20 anions, and up to as many empty ones that are spread over fewer than ten atoms. The optical permittivity is from r²SCAN in VASP.", "check_against_measurements": {"summary": "Barriers for holes were compared with 18 photoemission values from three groups, mostly of simple oxides on GaN. A change of insulator within one group's values was 0.63 eV off, against 1.03 eV for predicting no change, but among the metal oxides alone it was hardly better than predicting no change. Barriers for electrons failed the same check (1.6 eV off, no better than no change), and oxynitrides, the interface's own dipole and the other properties are unchecked.", "properties": {"barrier for holes": {"bar": "missed, with an error in a change of 0.63 eV, where 0.5 was allowed and predicting no change gives 1.03", "least_change_taken_as_resolved": "0.65 eV"}}, "failed": {"barrier for electrons": "an error in a change of 1.63 eV, against a bar of 0.50 and 1.60 for predicting no change"}}, "known_limit": "Against 12 measured cases on GaN and SiC, ten of this method's conduction edges were within about 0.8 eV, as often high as low. MgO's was about 3 eV too low, and that of an oxide of Al and Ti 1.5 eV too high. So a change in the barrier for electrons between insulators was no better than predicting none.", "caveats": ["By our own rule, a cell is partly crystallised if its cations' strongest Bragg peak is over half a perfect crystal's. Glassy ones have 0.15 to 0.4 of it, and some lie between.", "The hybrid's gaps of these glasses can miss those of real films by about 2 eV either way. Silica's is 9.9 eV against a measured 8.9 (Afanas'ev and Stesmans, 2000), and MgO's barriers on GaN are 2.3 eV for holes and 0.1 for electrons, against a measured 1.2 and 2.8 (Supardan and colleagues, 2019)."], "quench_ps": 13.8, "partly_crystallised": false, "density_g_cm3": 2.315, "optical_permittivity_zz": 2.418, "gap_ev": {"r2scan": 4.423, "hse06": 5.768, "dielectric_dependent_pbe0": 8.302, "dielectric_dependent_pbe0_with_vibrations": 8.018}, "cations": {"Si": {"anions_around": 4.031, "median_bond_angstrom": 1.626}, "Ti": {"anions_around": 4.5, "median_bond_angstrom": 1.822}}, "largest_force_left_ev_angstrom": 0.015, "structure_from_learned_potential": {"lattice_angstrom": [[12.14, 0.0, 0.0], [0.0, 12.14, 0.0], [0.0, 0.0, 12.14]], "sites_fractional": [["O", 0.1523, 0.545, 0.0176], ["O", 0.7734, 0.602, 0.3527], ["O", 0.01, 0.5368, 0.8664], ["O", 0.7647, 0.2088, 0.9038], ["Si", 0.3444, 0.4151, 0.4776], ["O", 0.3514, 0.4806, 0.9972], ["Si", 0.3101, 0.8272, 0.9425], ["O", 0.5773, 0.1806, 0.5495], ["Si", 0.3503, 0.4379, 0.8698], ["O", 0.3702, 0.7474, 0.5655], ["O", 0.2172, 0.3804, 0.4528], ["O", 0.877, 0.8342, 0.0751], ["Si", 0.6731, 0.7107, 0.7114], ["O", 0.9087, 0.3202, 0.7926], ["Si", 0.7786, 0.9152, 0.7746], ["O", 0.5746, 0.1977, 0.813], ["Si", 0.8725, 0.2823, 0.9158], ["Si", 0.9494, 0.8659, 0.9624], ["Si", 0.0791, 0.027, 0.6914], ["Si", 0.2039, 0.1485, 0.2118], ["O", 0.2813, 0.815, 0.2137], ["O", 0.9987, 0.7209, 0.5965], ["Ti", 0.6942, 0.234, 0.4768], ["Si", 0.0585, 0.6487, 0.499], ["O", 0.1829, 0.9353, 0.358], ["Si", 0.4446, 0.1833, 0.2644], ["O", 0.1691, 0.1301, 0.9435], ["O", 0.6914, 0.1867, 0.139], ["Si", 0.0889, 0.3953, 0.4887], ["O", 0.8863, 0.2181, 0.2407], ["O", 0.5039, 0.093, 0.1829], ["Si", 0.5806, 0.1379, 0.0797], ["O", 0.8, 0.4539, 0.1947], ["O", 0.6269, 0.0612, 0.9777], ["O", 0.5195, 0.2928, 0.2489], ["O", 0.0847, 0.0013, 0.5606], ["Ti", 0.9163, 0.9085, 0.2259], ["Si", 0.5048, 0.6215, 0.8381], ["O", 0.122, 0.2215, 0.1297], ["O", 0.8517, 0.3901, 0.9922], ["O", 0.3008, 0.6079, 0.1649], ["O", 0.6312, 0.3599, 0.4235], ["Ti", 0.3506, 0.0193, 0.7295], ["Si", 0.9458, 0.6293, 0.9416], ["O", 0.7106, 0.6402, 0.1479], ["O", 0.4387, 0.7195, 0.7753], ["O", 0.0579, 0.9343, 0.7838], ["O", 0.062, 0.5191, 0.5292], ["O", 0.3795, 0.3096, 0.8553], ["O", 0.9327, 0.578, 0.0671], ["O", 0.3195, 0.2102, 0.2228], ["Si", 0.1866, 0.9055, 0.224], ["O", 0.5162, 0.6493, 0.9687], ["O", 0.8149, 0.2479, 0.5676], ["O", 0.795, 0.6781, 0.6686], ["O", 0.5813, 0.7403, 0.6172], ["O", 0.4757, 0.7335, 0.1693], ["O", 0.2846, 0.8941, 0.8277], ["O", 0.9846, 0.1225, 0.7018], ["O", 0.8171, 0.02, 0.1974], ["Ti", 0.761, 0.7345, 0.0476], ["Si", 0.1218, 0.4734, 0.9085], ["O", 0.8224, 0.7746, 0.4834], ["O", 0.2224, 0.025, 0.1737], ["Ti", 0.014, 0.2842, 0.2544], ["O", 0.1214, 0.1594, 0.3208], ["Si", 0.8948, 0.4539, 0.1013], ["O", 0.0001, 0.3933, 0.1553], ["O", 0.1837, 0.6868, 0.4764], ["O", 0.4322, 0.153, 0.3943], ["O", 0.6273, 0.6118, 0.7866], ["O", 0.4331, 0.8513, 0.9886], ["O", 0.0088, 0.7477, 0.9317], ["O", 0.982, 0.6634, 0.3897], ["O", 0.445, 0.507, 0.8088], ["O", 0.6375, 0.8133, 0.0366], ["Si", 0.3586, 0.7089, 0.2306], ["Si", 0.873, 0.7675, 0.606], ["Si", 0.5433, 0.3969, 0.3287], ["Si", 0.8551, 0.705, 0.3755], ["O", 0.4966, 0.2202, 0.0127], ["O", 0.8426, 0.7908, 0.2759], ["O", 0.0613, 0.873, 0.1949], ["Si", 0.4591, 0.783, 0.6578], ["Ti", 0.9344, 0.2542, 0.6601], ["O", 0.4475, 0.9125, 0.6791], ["Si", 0.0928, 0.2238, 0.9931], ["O", 0.0272, 0.9674, 0.9886], ["Si", 0.7754, 0.141, 0.2325], ["O", 0.368, 0.6774, 0.3595], ["O", 0.1101, 0.346, 0.9446], ["O", 0.4216, 0.4321, 0.3701], ["Si", 0.4597, 0.2071, 0.8832], ["Ti", 0.084, 0.0258, 0.4144], ["O", 0.2151, 0.8893, 0.0112], ["Si", 0.673, 0.1222, 0.865], ["O", 0.3977, 0.0937, 0.85], ["O", 0.7208, 0.1499, 0.355], ["O", 0.2265, 0.4698, 0.8237], ["O", 0.3378, 0.5378, 0.5308], ["O", 0.8506, 0.9029, 0.8832], ["O", 0.9623, 0.2042, 0.9782], ["O", 0.4006, 0.3145, 0.5452], ["Si", 0.5146, 0.7618, 0.0435], ["O", 0.5984, 0.4993, 0.2653], ["O", 0.2934, 0.6936, 0.9576], ["O", 0.9592, 0.9797, 0.3589], ["Si", 0.3155, 0.6615, 0.4821], ["O", 0.8545, 0.8863, 0.6661], ["Si", 0.7193, 0.5483, 0.243], ["Si", 0.4449, 0.1875, 0.5256], ["O", 0.6817, 0.8245, 0.7817], ["O", 0.8156, 0.6645, 0.9238], ["O", 0.3796, 0.1086, 0.6079], ["Ti", 0.1535, 0.9823, 0.9015], ["O", 0.2011, 0.0649, 0.7343], ["O", 0.0508, 0.3145, 0.5874], ["O", 0.7232, 0.0369, 0.7755], ["O", 0.0173, 0.3616, 0.3805], ["Si", 0.2774, 0.5859, 0.0366]]}, "structure_after_r2scan": {"lattice_angstrom": [[12.123, 0.518, -0.103], [0.518, 12.482, -0.266], [-0.103, -0.266, 12.173]], "sites_fractional": [["O", 0.1735, 0.5126, 0.042], ["O", 0.7547, 0.6104, 0.3414], ["O", 0.0196, 0.5138, 0.896], ["O", 0.7744, 0.2092, 0.9166], ["Si", 0.3459, 0.4343, 0.4846], ["O", 0.3808, 0.4784, 0.9984], ["Si", 0.2859, 0.8052, 0.9706], ["O", 0.6067, 0.2176, 0.5653], ["Si", 0.3712, 0.4436, 0.8687], ["O", 0.3312, 0.7622, 0.5743], ["O", 0.2247, 0.3899, 0.4639], ["O", 0.854, 0.8477, 0.0577], ["Si", 0.6512, 0.7293, 0.6958], ["O", 0.9111, 0.3136, 0.8017], ["Si", 0.7857, 0.898, 0.7681], ["O", 0.5909, 0.1694, 0.823], ["Si", 0.8786, 0.2795, 0.9231], ["Si", 0.9407, 0.8342, 0.9567], ["Si", 0.0954, 0.0503, 0.6609], ["Si", 0.2148, 0.1282, 0.2192], ["O", 0.2657, 0.7871, 0.206], ["O", 0.9722, 0.7233, 0.5694], ["Ti", 0.7096, 0.2629, 0.4786], ["Si", 0.0414, 0.6539, 0.4729], ["O", 0.1716, 0.9183, 0.3302], ["Si", 0.453, 0.1926, 0.2738], ["O", 0.1703, 0.1023, 0.9428], ["O", 0.6941, 0.2064, 0.1551], ["Si", 0.0935, 0.4041, 0.4917], ["O", 0.8976, 0.2101, 0.2448], ["O", 0.5215, 0.1043, 0.192], ["Si", 0.593, 0.1483, 0.0921], ["O", 0.8003, 0.4454, 0.2059], ["O", 0.6541, 0.0651, 0.0003], ["O", 0.5004, 0.3054, 0.2442], ["O", 0.1009, 0.9909, 0.5405], ["Ti", 0.9029, 0.9061, 0.2164], ["Si", 0.4987, 0.6331, 0.8293], ["O", 0.1368, 0.204, 0.1332], ["O", 0.8548, 0.3864, 0.0022], ["O", 0.3206, 0.5846, 0.1822], ["O", 0.6282, 0.3711, 0.4132], ["Ti", 0.3589, 0.0655, 0.7119], ["Si", 0.9507, 0.6089, 0.9716], ["O", 0.6978, 0.6203, 0.1358], ["O", 0.4193, 0.7303, 0.777], ["O", 0.0717, 0.9764, 0.7604], ["O", 0.0509, 0.5291, 0.5009], ["O", 0.423, 0.3228, 0.8445], ["O", 0.9384, 0.5601, 0.0938], ["O", 0.3214, 0.1919, 0.2474], ["Si", 0.1827, 0.8937, 0.1854], ["O", 0.5165, 0.6521, 0.9609], ["O", 0.8288, 0.2974, 0.5623], ["O", 0.7643, 0.6945, 0.6297], ["O", 0.5462, 0.7644, 0.616], ["O", 0.4734, 0.7191, 0.1764], ["O", 0.243, 0.8572, 0.8559], ["O", 0.9969, 0.1468, 0.6525], ["O", 0.8122, 0.0278, 0.1976], ["Ti", 0.7566, 0.7321, 0.0744], ["Si", 0.1389, 0.4499, 0.9284], ["O", 0.8005, 0.7892, 0.4486], ["O", 0.2433, 0.0089, 0.1767], ["Ti", 0.0235, 0.2695, 0.2612], ["O", 0.1211, 0.1371, 0.3177], ["Si", 0.8976, 0.442, 0.1161], ["O", 0.0057, 0.3748, 0.1647], ["O", 0.1646, 0.6907, 0.458], ["O", 0.4664, 0.1786, 0.405], ["O", 0.6173, 0.6318, 0.7685], ["O", 0.409, 0.836, 0.0073], ["O", 0.0151, 0.7188, 0.9688], ["O", 0.9655, 0.6675, 0.3613], ["O", 0.4416, 0.5225, 0.8017], ["O", 0.6242, 0.8054, 0.0538], ["Si", 0.3591, 0.6962, 0.2384], ["Si", 0.8447, 0.775, 0.5737], ["Si", 0.5337, 0.4067, 0.3221], ["Si", 0.8348, 0.7078, 0.3462], ["O", 0.5044, 0.2207, 0.017], ["O", 0.8223, 0.7752, 0.234], ["O", 0.0445, 0.8925, 0.1741], ["Si", 0.4221, 0.7965, 0.6644], ["Ti", 0.9456, 0.2843, 0.6573], ["O", 0.4015, 0.9243, 0.6903], ["Si", 0.1077, 0.2091, 0.9973], ["O", 0.0055, 0.9408, 0.9605], ["Si", 0.7828, 0.1504, 0.2412], ["O", 0.366, 0.6852, 0.3706], ["O", 0.1365, 0.3226, 0.9507], ["O", 0.4165, 0.449, 0.3757], ["Si", 0.476, 0.2086, 0.8852], ["Ti", 0.0751, 0.0051, 0.3955], ["O", 0.1937, 0.876, 0.0439], ["Si", 0.6976, 0.1132, 0.8869], ["O", 0.3922, 0.1187, 0.8494], ["O", 0.7385, 0.1637, 0.3664], ["O", 0.2376, 0.4563, 0.8394], ["O", 0.3265, 0.5561, 0.5362], ["O", 0.8784, 0.8319, 0.8391], ["O", 0.9764, 0.2041, 0.9819], ["O", 0.417, 0.3428, 0.5536], ["Si", 0.5065, 0.7519, 0.0528], ["O", 0.5874, 0.4981, 0.2562], ["O", 0.2817, 0.6763, 0.9853], ["O", 0.9449, 0.9528, 0.3563], ["Si", 0.2972, 0.6737, 0.483], ["O", 0.8302, 0.8893, 0.6421], ["Si", 0.7066, 0.5421, 0.2368], ["Si", 0.4758, 0.2211, 0.5337], ["O", 0.6733, 0.8361, 0.7725], ["O", 0.8211, 0.6552, 0.9525], ["O", 0.4212, 0.1398, 0.6104], ["Ti", 0.1336, 0.9648, 0.8987], ["O", 0.2139, 0.0982, 0.6875], ["O", 0.0598, 0.353, 0.6052], ["O", 0.7621, 0.0211, 0.8109], ["O", 0.031, 0.3427, 0.3905], ["Si", 0.2901, 0.5664, 0.0543]]}, "run_times": ["r²SCAN and HSE06 on the channel's crystal in our DFT code (4 atoms): 11 s on 16 vCPUs (Intel Xeon).", "melt, quench and vibrations of the glass with PET-MAD, 6 runs (120 atoms): 1,881 to 2,859 s each on 4 vCPUs (AMD EPYC).", "r²SCAN relaxation of the glass in our DFT code, 6 runs (120 atoms): 203 to 392 s each on 16 vCPUs (AMD EPYC).", "levels of the glass in our DFT code, once with HSE06 and twice with dielectric-dependent PBE0, 6 runs (120 atoms): 291 to 526 s each on 16 vCPUs (AMD EPYC, Intel Xeon).", "melt and quench of the insulator on the channel with PET-MAD, 10 runs (297 atoms): 1,023 to 2,937 s each on 16 vCPUs (AMD EPYC, Intel Xeon).", "r²SCAN relaxation of the stack in our DFT code, 10 runs (387 atoms): 346 to 816 s each on 16 vCPUs (AMD EPYC, Intel Xeon)."]}